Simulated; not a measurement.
{"formula": "Tl2BaS2", "space_group": "R-3m", "property": "spin–orbit splittings at the band edges", "method": {"name": "r²SCAN with spin–orbit coupling", "program": "dft", "known_error": "In our tests on 11 semiconductors with no atom heavier than tellurium, r²SCAN's split-off energies were typically 5% under the measured ones (in Carrier and Wei, arXiv:cond-mat/0403409), while its gaps are usually too narrow, and its spin splittings have had only one test against measurement (Sakano et al., arXiv:1205.3005)."}, "notes": ["The bands, and so the gap, were made self-consistent with spin–orbit coupling, with no atom moved.", "The crystal has an inversion, which with time reversal keeps every level twofold, so no band's spins are split.", "The remaining notes are on the crystal's structure and ground state.", "The gap in r²SCAN+rVV10 is typically 20 to 30% too narrow, by our tests.", "With spin–orbit coupling a gap in r²SCAN+rVV10 is usually too narrow, so it needn't be nearer the real one than the gap without."], "structure": {"cell": {"a": 4.388, "c": 27.789}, "sites": [["Tl", "6c", 0, 0, 0.2102], ["Ba", "3a", 0, 0, 0], ["S", "6c", 0, 0, 0.3999]], "relaxed_in": "r²SCAN+rVV10", "starting_structure": "a calculated one from the Open Quantum Materials Database"}, "values": {"r²SCAN_gap_without_the_coupling_eV": 1.97, "r²SCAN_gap_with_the_coupling_eV": 1.78, "valence_top_at": "Γ", "conduction_bottom_at": "Γ", "valence_spin_splitting_meV": 0, "valence_spin_splitting_coefficient_α_eV_Å": 0, "conduction_spin_splitting_meV": 0, "conduction_spin_splitting_coefficient_α_eV_Å": 0}, "ground_state": {"method": "r²SCAN+rVV10", "program": "dft", "energy_above_hull_meV_per_atom": 4, "magnetic_order": "none"}, "notes_on_the_results": {"notes": ["Without the coupling, neither edge is a threefold level that lies clear of the other bands, so no split-off energy is given."]}, "run_times": {"this_property": ["r²SCAN single point, 2 runs (5 atoms): 3 s (64 k-points) and 4 s (338 k-points) on 4 vCPUs.", "r²SCAN single point with band energies, 2 runs (5 atoms, 64 k-points): 7 s (bands at 9 k-points) and 11 s (bands at 48 k-points) on 4 vCPUs (Intel Xeon).", "r²SCAN+SOC single point with band energies (5 atoms, 64 k-points, with a search for the band edges over many further k-points): 6 s on 16 vCPUs (Intel Xeon).", "Together these used 3.3 vCPU-minutes."]}}